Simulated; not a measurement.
{"material": "amorphous SiO₂/largely crystalline HfO₂ with an oxide layer of W", "family": "dipole layers between amorphous silica and largely crystalline hafnia", "design": {"dopant": "W", "codopant": null, "share": 50}, "added_cations_1e14_per_cm2": {"W": 7.26}, "method": "Learned potentials made this structure. NEP89 quenched the two films, and PET-MAD relaxed them, and then, with every mass set to 25 u, melted the middle of the stack at 5000 K, held it at 3200 K for 4.5 ps, cooled it to 1400 K in 9 ps and then to 100 K, and relaxed it. r²SCAN at 500 eV (PAW, Γ point, dipole correction) then relaxed it for up to 12 steps, towards 0.12 eV/Å. Atoms tagged 0 stayed where the potentials put them, and those tagged 2 moved as one body. The undoped stacks' and crystalline oxides' values were calculated beforehand in the DFT code, with the same PAW files. A threshold shift is the vacuum step of a blank, which is the same stack with a layer of HfO₂, less this stack's.", "check_against_measurements": "This method missed its check: for six elements, differences between mean shifts were 0.32 V off, where 0.25 was allowed and predicting no change gives 0.44. That supports a large change's direction, and not its size. The other quantities are unchecked. No measured shift was compared for W.", "limits": "There is no silicon channel, gate metal or fixed charge, and the layer was put at the interface by hand. The potentials have no explicit long-range electrostatics. PET-MAD's energies favour large dipoles more than r²SCAN's do, so it probably exaggerates differences between layers. The slab's free faces can set its gap. The melt's height is fixed by an assumed volume for each oxide, which the added thickness mostly repeats.", "note": "This is one small glass. Its step scatters from glass to glass by 0.6 to 1.2 V, depending on the layer, so only the mean of many is a prediction. A state's shares are as the DFT code divides it among the atoms, and another division would give other shares.", "zero_of_the_shifts": "The blank only adds HfO₂ to HfO₂, which should shift nothing, yet its vacuum step lies 0.26 ± 0.05 V from that of the stack with no layer, for an unknown cause. So the zero of these shifts is unsure by about that much, and those from the blank were mostly more negative than the measured ones. This layer's mean shift is negative from the blank and positive from the stack with no layer, so the calculation doesn't show which way it moves a threshold.", "threshold_shift_of_all_cells_V": {"mean": -0.239, "standard_error": 0.08, "cells": 127, "mean_from_the_stack_with_no_layer": 0.022}, "r2SCAN": {"vacuum_step_hafnia_less_silica_eV": -1.32, "slab_gap_eV": 2.486, "highest_filled_state_shares": {"O": 0.95, "Si": 0.0, "Hf": 0.04, "W": 0.01}, "lowest_empty_state_shares": {"O": 0.38, "Si": 0.0, "Hf": 0.03, "W": 0.59}, "threshold_shift_V": -0.504, "largest_force_left_eV_per_angstrom": 0.077, "dopants": {"W": {"effective_coordination_number": 4.29, "oxygen_bond_angstrom": 1.821, "share_of_its_oxygens_on_Si": 0.06, "share_of_its_oxygens_on_Hf": 0.5}}, "Si_O_Si_bridges": 47, "oxygens_on_one_Si": 2, "O_O_bonds": 0}, "structure_from_the_learned_potentials": {"cell_angstrom": [10.5, 10.5, 31.0], "elements": "O Si O O O O O O Si Si O O O Si O O O Si O O Si O O O Si Si O Si Si Si Si O O O O O O Si Si O Si O Si O O O O O Si Si O O O Si O O O Si O O Si O Si O O Si Si O O O O O Hf O O O Hf O O O O O O O O O Hf O Hf O O O O O O O Hf O O O O O Hf O Hf O O O Hf O Hf Hf Hf O O O Hf O Hf Hf O O O Hf Hf O Hf O Hf O O Hf O O O Hf O Hf Hf Hf O Hf O O O W O W O O O O O O W O W W W O O O O O O O W O W O O O O O O O", "tags": "11000011000111110101000110110001100010001001010111000100100101010110100021211122221122221212212211122111121222221212111121122122212211111212211111111111111111111111111111111111", "positions_angstrom": [[1.287, 5.058, 10.389], [0.788, 1.117, 9.447], [7.84, 9.416, 5.841], [8.157, 5.403, 7.63], [1.144, 0.239, 6.088], [3.814, 4.537, 5.828], [6.851, 8.706, 10.368], [6.866, 0.877, 9.836], [5.002, 1.686, 6.363], [2.759, 5.348, 6.791], [5.724, 2.92, 5.618], [4.696, 1.392, 12.329], [4.669, 10.103, 10.329], [4.516, 10.304, 11.95], [5.977, 3.866, 16.792], [6.4, 6.751, 12.176], [7.448, 3.324, 9.139], [10.33, 5.296, 11.152], [1.737, 1.59, 8.21], [3.045, 9.847, 12.445], [8.158, 5.497, 6.003], [0.932, 2.723, 5.89], [3.029, 6.828, 6.21], [9.165, 5.035, 10.039], [9.777, 8.216, 11.881], [9.995, 9.21, 8.893], [9.759, 8.552, 10.311], [1.373, 3.583, 11.161], [6.322, 9.556, 6.407], [4.019, 7.942, 6.825], [8.679, 4.283, 8.681], [4.997, 5.731, 10.283], [10.073, 6.635, 11.985], [1.177, 5.092, 6.69], [6.14, 9.698, 8.025], [0.122, 8.522, 5.845], [9.385, 4.678, 19.642], [4.744, 5.787, 8.687], [5.435, 4.437, 6.072], [9.903, 0.354, 8.943], [5.2, 5.69, 11.896], [5.652, 0.36, 5.747], [0.051, 3.935, 6.468], [4.075, 6.212, 13.038], [9.838, 3.474, 7.862], [5.062, 2.832, 10.171], [8.956, 8.503, 7.881], [1.484, 0.08, 10.506], [1.506, 10.277, 12.108], [6.246, 2.258, 9.243], [4.578, 7.365, 8.262], [5.369, 8.294, 5.993], [9.338, 4.465, 5.514], [6.806, 8.331, 11.953], [8.583, 6.984, 5.603], [2.973, 9.179, 6.734], [0.605, 2.461, 10.291], [1.333, 9.26, 6.692], [5.412, 1.902, 7.909], [2.871, 3.193, 11.626], [9.041, 8.372, 6.259], [5.668, 9.322, 12.621], [1.845, 1.586, 6.59], [8.309, 8.505, 12.523], [5.596, 4.886, 7.634], [4.466, 2.854, 11.657], [6.13, 9.942, 9.604], [3.397, 1.702, 6.181], [0.488, 9.066, 12.532], [3.217, 5.222, 8.374], [0.969, 8.95, 8.248], [6.674, 5.241, 5.373], [6.428, 7.806, 25.2], [1.276, 2.954, 17.159], [10.384, 6.067, 25.574], [1.299, 5.85, 21.357], [5.24, 10.242, 18.446], [9.355, 2.513, 21.964], [2.326, 9.563, 25.621], [5.131, 9.554, 25.57], [2.645, 4.308, 23.797], [10.425, 4.319, 23.61], [4.048, 9.547, 22.033], [6.118, 0.966, 16.914], [2.327, 6.057, 25.615], [7.9, 0.809, 23.809], [6.426, 0.806, 25.197], [7.572, 9.559, 25.627], [0.003, 4.102, 21.483], [10.431, 0.81, 23.613], [3.413, 0.181, 17.535], [10.376, 2.57, 25.564], [2.65, 0.808, 23.806], [0.852, 0.387, 17.825], [5.181, 7.8, 23.612], [7.903, 7.813, 23.816], [2.807, 9.668, 20.491], [9.469, 0.648, 16.012], [6.65, 9.632, 21.822], [5.174, 4.305, 23.604], [2.32, 2.562, 25.616], [9.301, 2.502, 17.95], [5.661, 0.936, 21.52], [1.27, 9.46, 21.809], [0.177, 0.863, 21.552], [10.433, 7.824, 23.621], [4.193, 0.851, 20.053], [7.897, 4.314, 23.804], [3.765, 6.057, 24.087], [7.568, 2.559, 25.615], [9.015, 6.063, 24.1], [1.177, 4.311, 25.194], [5.456, 7.946, 21.435], [5.18, 0.802, 23.609], [1.694, 0.78, 20.133], [5.13, 6.05, 25.566], [4.665, 4.497, 18.25], [8.492, 8.156, 15.714], [0.219, 7.692, 21.522], [8.146, 9.518, 20.295], [5.126, 2.558, 25.563], [7.748, 6.468, 17.926], [3.86, 6.554, 21.502], [1.183, 7.813, 25.204], [1.177, 0.812, 25.198], [6.525, 6.048, 21.676], [3.766, 9.558, 24.092], [7.572, 6.056, 25.625], [9.01, 2.563, 24.09], [3.787, 2.157, 15.609], [10.382, 9.571, 25.585], [3.761, 2.559, 24.086], [3.676, 4.393, 20.219], [8.796, 0.902, 13.34], [6.888, 7.891, 19.97], [5.479, 4.271, 21.45], [9.304, 9.592, 21.974], [6.423, 4.307, 25.192], [7.937, 6.158, 20.147], [9.019, 9.563, 24.104], [2.651, 7.811, 23.809], [2.781, 2.476, 20.38], [4.106, 2.55, 21.965], [9.257, 5.976, 21.921], [3.594, 2.783, 18.24], [5.609, 2.336, 15.906], [8.6, 9.64, 18.111], [2.644, 6.204, 19.9], [6.671, 0.384, 19.663], [9.526, 0.621, 19.856], [3.785, 5.198, 15.989], [0.963, 3.334, 19.756], [6.078, 8.806, 17.233], [3.968, 6.364, 18.624], [2.398, 1.528, 16.814], [0.168, 4.056, 12.196], [7.199, 7.547, 16.633], [4.292, 6.469, 14.888], [9.602, 0.616, 17.851], [9.382, 7.759, 20.067], [4.49, 8.787, 19.655], [3.418, 7.856, 15.316], [5.268, 4.122, 12.345], [1.531, 5.412, 18.745], [6.204, 4.692, 19.517], [10.05, 2.978, 14.602], [10.153, 1.315, 14.294], [6.587, 2.673, 21.469], [10.444, 4.0, 18.186], [6.466, 2.352, 14.444], [1.421, 2.572, 21.96], [1.532, 0.883, 15.438], [1.86, 7.893, 19.913], [1.027, 1.066, 12.952], [6.072, 6.69, 15.358], [10.073, 5.142, 16.978]]}, "structure_after_r2SCAN": {"cell_angstrom": [10.5, 10.5, 31.0], "elements": "O Si O O O O O O Si Si O O O Si O O O Si O O Si O O O Si Si O Si Si Si Si O O O O O O Si Si O Si O Si O O O O O Si Si O O O Si O O O Si O O Si O Si O O Si Si O O O O O Hf O O O Hf O O O O O O O O O Hf O Hf O O O O O O O Hf O O O O O Hf O Hf O O O Hf O Hf Hf Hf O O O Hf O Hf Hf O O O Hf Hf O Hf O Hf O O Hf O O O Hf O Hf Hf Hf O Hf O O O W O W O O O O O O W O W W W O O O O O O O W O W O O O O O O O", "tags": "11000011000111110101000110110001100010001001010111000100100101010110100021211122221122221212212211122111121222221212111121122122212211111212211111111111111111111111111111111111", "positions_angstrom": [[1.294, 5.055, 10.348], [0.793, 1.11, 9.442], [7.84, 9.416, 5.841], [8.157, 5.403, 7.63], [1.144, 0.239, 6.088], [3.814, 4.537, 5.828], [6.876, 8.716, 10.356], [6.881, 0.881, 9.833], [5.002, 1.686, 6.363], [2.759, 5.348, 6.791], [5.724, 2.92, 5.618], [4.709, 1.399, 12.323], [4.686, 10.107, 10.324], [4.538, 10.31, 11.942], [6.03, 4.02, 16.653], [6.438, 6.754, 12.148], [7.448, 3.324, 9.139], [10.351, 5.304, 11.13], [1.737, 1.59, 8.21], [3.066, 9.849, 12.429], [8.158, 5.497, 6.003], [0.932, 2.723, 5.89], [3.029, 6.828, 6.21], [9.171, 5.039, 10.036], [9.804, 8.222, 11.877], [9.995, 9.21, 8.893], [9.777, 8.551, 10.309], [1.387, 3.587, 11.13], [6.322, 9.556, 6.407], [4.019, 7.942, 6.825], [8.679, 4.283, 8.681], [5.0, 5.741, 10.28], [10.118, 6.643, 11.971], [1.177, 5.092, 6.69], [6.14, 9.698, 8.025], [0.122, 8.522, 5.845], [9.428, 4.834, 19.487], [4.744, 5.787, 8.687], [5.435, 4.437, 6.072], [9.903, 0.354, 8.943], [5.214, 5.714, 11.887], [5.652, 0.36, 5.747], [0.051, 3.935, 6.468], [4.097, 6.297, 12.998], [9.838, 3.474, 7.862], [5.077, 2.842, 10.17], [8.956, 8.503, 7.881], [1.509, 0.064, 10.475], [1.533, 10.283, 12.078], [6.251, 2.256, 9.239], [4.578, 7.365, 8.262], [5.369, 8.294, 5.993], [9.338, 4.465, 5.514], [6.836, 8.336, 11.937], [8.583, 6.984, 5.603], [2.973, 9.179, 6.734], [0.612, 2.454, 10.284], [1.333, 9.26, 6.692], [5.412, 1.902, 7.909], [2.88, 3.199, 11.606], [9.041, 8.372, 6.259], [5.693, 9.324, 12.608], [1.845, 1.586, 6.59], [8.336, 8.502, 12.516], [5.596, 4.886, 7.634], [4.476, 2.865, 11.652], [6.146, 9.949, 9.599], [3.397, 1.702, 6.181], [0.509, 9.086, 12.525], [3.217, 5.222, 8.374], [0.969, 8.95, 8.248], [6.674, 5.241, 5.373], [6.457, 7.964, 25.063], [1.341, 3.108, 17.026], [10.413, 6.225, 25.437], [1.327, 5.994, 21.192], [5.286, 10.391, 18.316], [9.396, 2.673, 21.822], [2.355, 9.721, 25.484], [5.16, 9.713, 25.433], [2.674, 4.466, 23.66], [10.454, 4.477, 23.473], [4.08, 9.715, 21.891], [6.182, 1.127, 16.809], [2.356, 6.215, 25.478], [7.93, 0.967, 23.672], [6.456, 0.964, 25.06], [7.602, 9.718, 25.49], [0.034, 4.256, 21.345], [10.46, 0.968, 23.476], [3.449, 0.329, 17.409], [10.406, 2.728, 25.427], [2.68, 0.966, 23.669], [0.899, 0.538, 17.727], [5.21, 7.958, 23.475], [7.932, 7.971, 23.679], [2.839, 9.817, 20.346], [9.51, 0.728, 15.898], [6.684, 9.779, 21.687], [5.203, 4.463, 23.467], [2.35, 2.72, 25.479], [9.353, 2.648, 17.802], [5.683, 1.079, 21.389], [1.321, 9.598, 21.668], [0.209, 1.027, 21.422], [10.462, 7.982, 23.484], [4.228, 1.004, 19.909], [7.926, 4.472, 23.667], [3.794, 6.215, 23.95], [7.597, 2.717, 25.478], [9.044, 6.221, 23.963], [1.206, 4.47, 25.057], [5.494, 8.098, 21.302], [5.209, 0.96, 23.472], [1.729, 0.934, 20.022], [5.159, 6.209, 25.429], [4.699, 4.653, 18.103], [8.594, 8.283, 15.599], [0.253, 7.854, 21.388], [8.187, 9.664, 20.166], [5.155, 2.716, 25.426], [7.814, 6.614, 17.811], [3.865, 6.73, 21.34], [1.212, 7.971, 25.067], [1.206, 0.97, 25.061], [6.541, 6.188, 21.548], [3.795, 9.716, 23.955], [7.602, 6.214, 25.488], [9.04, 2.721, 23.953], [3.85, 2.295, 15.454], [10.412, 9.729, 25.448], [3.79, 2.717, 23.949], [3.701, 4.545, 20.071], [8.839, 0.913, 13.226], [6.935, 8.031, 19.852], [5.509, 4.403, 21.31], [9.35, 9.738, 21.837], [6.452, 4.465, 25.055], [7.969, 6.305, 20.025], [9.048, 9.721, 23.967], [2.68, 7.969, 23.672], [2.811, 2.629, 20.245], [4.141, 2.703, 21.821], [9.286, 6.126, 21.78], [3.648, 2.924, 18.083], [5.673, 2.482, 15.783], [8.66, 9.776, 17.997], [2.668, 6.363, 19.754], [6.702, 0.524, 19.534], [9.553, 0.778, 19.736], [3.833, 5.34, 15.952], [0.99, 3.465, 19.631], [6.158, 8.953, 17.114], [3.996, 6.52, 18.49], [2.469, 1.686, 16.672], [0.198, 4.07, 12.17], [7.288, 7.702, 16.518], [4.348, 6.598, 14.839], [9.655, 0.763, 17.742], [9.428, 7.911, 19.935], [4.541, 8.941, 19.521], [3.523, 8.009, 15.274], [5.248, 4.148, 12.349], [1.551, 5.555, 18.583], [6.23, 4.84, 19.38], [10.001, 3.04, 14.48], [10.169, 1.378, 14.193], [6.62, 2.815, 21.342], [10.499, 4.158, 18.048], [6.556, 2.468, 14.337], [1.466, 2.738, 21.833], [1.57, 1.013, 15.332], [1.893, 8.044, 19.743], [1.062, 1.109, 12.866], [6.133, 6.816, 15.276], [10.12, 5.272, 16.818]]}, "run_times": ["melt and quench of 2 cells with the learned potential PET-MAD, 64 runs (176 atoms): 2,266 to 5,828 s each on 4 vCPUs (AMD EPYC, Intel Xeon).", "r²SCAN relaxation, 126 runs (176 atoms): 113 to 816 s each on 16 vCPUs (AMD EPYC, Intel Xeon).", "HSE06 single point, 4 runs (176 atoms): 574 to 992 s each on 16 vCPUs (AMD EPYC, Intel Xeon).", "r²SCAN relaxation (176 atoms): 554 s on 16 vCPUs (AMD EPYC)."]}